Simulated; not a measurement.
{"formula": "BaZn3P3", "space_group": "Pm-3n", "property": "orbital make-up of the electronic states", "method": {"name": "r²SCAN, with Löwdin's projections of the states", "program": "our DFT code", "known_error": "In our tests on 61 crystals, our DFT code and VASP agreed within 0.05 eV on a centre and 1 point on a share nine times in ten, but another choice of orbitals often changes a share by 10 to 60% of itself, and typically moves a centre by 0.1 eV, or by 0.3 for an early metal's d and 0.7 for a metal's p."}, "notes": ["Our DFT code projects the states on free atoms' orbitals, made orthogonal by Löwdin's method, and our own script averages over energy, so counts and shares are approximate.", "A shell's centre is the mean energy of the middle 80% of its filled states, over all its element's atoms, and its marks are the means around their 10% and 90% points. Its count includes its share of the bonds, so a formally empty shell has one too.", "In our tests against measurement (in arXiv:1505.05245 and arXiv:2007.11150), r²SCAN put the d states of Zn and Cd 1.6 to 3.2 eV too high.", "Energies are from the Fermi level, and states are counted down to −17 eV. A shell may have gaps between its marks, so its centre is a mean and needn't be a level. Weight in a distant band can pull a mark far out, and the centre too.", "Densities of states are of both spins, and are converged to about 5%, except beside narrow peaks and in dips. Those at the Fermi level are averaged over about 0.1 eV, so beside a steep edge they take in its tail.", "The rest of the states lies in shells that aren't named, such as most elements' outer s, or in no orbital, as between the atoms. Most metals' empty p shells aren't projected on, so their neighbours' counts and shares take in part of that weight.", "The empty d shell of Ba is projected on for the shares, and not for the counts.", "The d shell of Ba is wide enough to take in part of the neighbours' states, so its weight at the Fermi level can be too high.", "These states are calculated without spin–orbit coupling, which would split Ba 5p."], "structure": {"cell": {"a": 6.692}, "sites": [["Ba", "2a", 0, 0, 0], ["Zn", "6c", 0.25, 0, 0.5], ["P", "6d", 0.25, 0.5, 0]], "relaxed_in": "r²SCAN", "starting_structure": "a calculated one from the Alexandria database"}, "values": {"filled_shells": {"Ba 5p": {"electrons_per_atom": 6.0, "centre_eV": -14.29, "lower_mark_eV": -14.4, "upper_mark_eV": -14.1}, "Zn 3d": {"electrons_per_atom": 9.9, "centre_eV": -7.37, "lower_mark_eV": -7.7, "upper_mark_eV": -6.9}, "P 3p": {"electrons_per_atom": 4.6, "centre_eV": -2.84, "lower_mark_eV": -6.4, "upper_mark_eV": -0.9}}, "states_at_the_fermi_level_per_eV_per_atom": 0.15, "mean_states_per_eV_per_atom_in_ranges_from_the_fermi_level": {"−1.5 to 0 eV": 0.4, "−0.3 to 0 eV": 0.15, "0 to 0.3 eV": 0.17, "0 to 1.5 eV": 0.098}, "shares_at_the_fermi_level_percent": {"P 3p": 83, "Zn 3d": 5, "Ba 5d": 1, "the rest": 12}, "states_at_the_fermi_level_per_eV_per_atom_of_its_element": {"Ba 5d": 0.01, "Zn 3d": 0.017, "P 3p": 0.29}}, "ground_state": {"method": "r²SCAN", "program": "our DFT code", "energy_above_hull_meV_per_atom": 58, "magnetic_order": "none"}, "notes_on_the_results": {"notes": ["Within 1.5 eV of the Fermi level the density of states, per eV and atom and averaged over about 0.1 eV, is highest (0.73) at −1.35 eV. Unaveraged, it is under 0.002, as in a gap or a very light band, from about +0.82 to +1.37 eV."]}, "run_times": {"this_property": ["Our DFT code, r²SCAN single point with density of states, 2 runs (14 atoms, 6×6×6 k-mesh, 10×10×10 k-mesh for the density of states): 8 to 22 s each on 16 vCPUs.", "Of these, the runs added for the analysis of the shells (methods run: r²SCAN) used 5.9 vCPU-minutes.", "Of these, the runs added for the analysis of the Fermi level (methods run: r²SCAN) used 2.1 vCPU-minutes.", "A calculation may also rest on runs that weren't added for it."]}}